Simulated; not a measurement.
{"material": "Al₀.₃₁₂₅Ga₀.₆₈₇₅N/GaN on GaN(10−10)", "family": "junctions of wurtzite nitrides and oxides", "design": {"substrate": "GaN", "face": "10-10", "first": "Al0.3125Ga0.6875N", "second": "GaN"}, "junction": "Al₀.₃₁₂₅Ga₀.₆₈₇₅N/GaN on GaN(10−10)", "substrate": "GaN", "face": "10-10", "method": "VASP. Each layer is strained to the substrate's lattice and relaxed in r²SCAN+rVV10. Its band edges are HSE06's, plus the shift that spin–orbit coupling gives the valence edge in r²SCAN. A superlattice of the two, relaxed in r²SCAN, lines them up. An alloy's conduction edge is the centre of its lowest unfolded valley.", "check_against_measurements": {"summary": "Against ten measured wurtzite junctions, all with GaN or ZnO as one side, changes in the barrier for holes were worse than predicting none. That comes from ScAlN on GaN, which missed a second-hand value (Jin et al., 2020, as quoted by Lonergan et al., 2026) by 0.79 eV. Our DFT code gives the same barrier within 0.01, and the cause is unchecked. Scandium was left out of these rules after that was seen. The other nine missed by 0.07 on average, where their measured barriers average only 0.11 and none is over 0.25, so they miss the bar too. Of four barriers for electrons, two came out at about half the measured value, and one at over twice it. Larger barriers are unchecked, and the gaps weren't scored.", "properties": {"barrier for electrons": {"bar": "missed, with only four measured junctions against the six needed, which were 0.18 eV off on barriers that average 0.33", "least_change_taken_as_resolved": "0.35 eV"}, "barrier for holes": {"bar": "missed, with an error in a change of 0.25 eV, or 0.09 without one junction with scandium, where predicting no change has 0.17 and the bar is half of that", "least_change_taken_as_resolved": "0.35 eV"}}, "failed": {"barrier for holes, counting one junction with scandium, which was then left out of the family": "an error in a change of 0.25 eV, against a bar of 0.09 and 0.17 for predicting no change"}}, "limits": "The atoms are at rest and the interfaces abrupt. Each layer is taken as coherent and uniform, whether or not it could be grown so. This method's gaps are mostly too small, by up to about 0.3 eV in cubic III–V compounds, 0.5 in cubic II–VI ones and 0.9 in ZnO, so it can close a narrow gap that is really open. An alloy's small cell can split its top valence bands without any strain, which lifts its valence edge. The small cell also mixes the valleys, so the conduction edge can lie 0.3 eV above the cell's lowest level, and is then uncertain by about 0.1.", "definition": "A barrier is the step in energy that a carrier meets in passing from the first layer into the second, as the mean of the superlattice's two interfaces. For electrons it is the second layer's conduction edge less the first's, and for holes the first layer's valence edge less the second's.", "barriers_eV": {"HSE06": {"electrons": -0.3, "holes": -0.17}, "HSE06 with spin–orbit coupling": {"electrons": -0.3, "holes": -0.173}}, "alignment_as_calculated": "of type I, with both carriers in the second layer, though its smaller barrier is near enough to zero for the method's error to change the type", "first_layer": {"material": "Al0.3125Ga0.6875N", "cell": "one special quasirandom structure of 32 atoms", "unstrained_a_by_Vegards_law_A": 3.157, "mean_strain_in_plane_percent": 1.04, "strain_along_growth_axis_percent": -0.64, "mean_tensile_stress_in_plane_GPa": 4.1, "mean_bond_lengths_A": {"Al–N": 1.904, "Ga–N": 1.953}, "band_gap_eV": {"HSE06": 3.695, "HSE06 with spin–orbit coupling": 3.695}, "HSE06_valleys_above_conduction_edge_eV": {"Γ": [0.0], "U": [1.8, 1.75, 1.8], "K": [2.44], "M": [2.83, 2.61, 2.84]}, "r2SCAN_splitting_of_top_two_valence_bands_by_strain_and_the_cells_low_symmetry_eV": 0.086, "structure_before_relaxing": {"cell_A": [[10.362, 0.0, 0.0], [0.0, 6.364, 0.0], [0.0, -3.182, 5.434]], "symbols": ["Al", "N", "Ga", "N", "Al", "N", "Ga", "N", "Ga", "N", "Al", "N", "Al", "N", "Ga", "N", "Al", "N", "Ga", "N", "Ga", "N", "Ga", "N", "Ga", "N", "Ga", "N", "Ga", "N", "Ga", "N"], "positions_A": [[1.295, 0.0, 1.811], [3.238, 0.0, 1.811], [3.886, 1.591, 0.906], [0.648, 1.591, 0.906], [1.295, -1.591, 4.529], [3.238, -1.591, 4.529], [3.886, 0.0, 3.623], [0.648, 0.0, 3.623], [1.295, 3.182, 1.811], [3.238, 3.182, 1.811], [3.886, 4.773, 0.906], [0.648, 4.773, 0.906], [1.295, 1.591, 4.529], [3.238, 1.591, 4.529], [3.886, 3.182, 3.623], [0.648, 3.182, 3.623], [6.476, 0.0, 1.811], [8.419, 0.0, 1.811], [9.067, 1.591, 0.906], [5.829, 1.591, 0.906], [6.476, -1.591, 4.529], [8.419, -1.591, 4.529], [9.067, 0.0, 3.623], [5.829, 0.0, 3.623], [6.476, 3.182, 1.811], [8.419, 3.182, 1.811], [9.067, 4.773, 0.906], [5.829, 4.773, 0.906], [6.476, 1.591, 4.529], [8.419, 1.591, 4.529], [9.067, 3.182, 3.623], [5.829, 3.182, 3.623]]}, "structure_after_relaxing": {"cell_A": [[10.362, 0.0, 0.0], [0.0, 6.364, 0.0], [0.0, -3.182, 5.433]], "symbols": ["Al", "N", "Ga", "N", "Al", "N", "Ga", "N", "Ga", "N", "Al", "N", "Al", "N", "Ga", "N", "Al", "N", "Ga", "N", "Ga", "N", "Ga", "N", "Ga", "N", "Ga", "N", "Ga", "N", "Ga", "N"], "positions_A": [[1.3, -0.003, 1.809], [3.203, -0.036, 1.783], [3.875, 1.582, 0.907], [0.686, 1.553, 0.897], [1.288, -1.59, 4.527], [3.187, -1.589, 4.523], [3.864, -0.0, 3.622], [0.709, 0.002, 3.626], [1.303, 3.185, 1.804], [3.266, 3.216, 1.78], [3.87, 4.782, 0.904], [0.681, 4.812, 0.893], [1.299, 1.589, 4.53], [3.208, 1.588, 4.562], [3.865, 3.181, 3.63], [0.697, 3.179, 3.667], [6.457, -0.006, 1.809], [8.367, -0.003, 1.806], [9.075, 1.581, 0.913], [5.842, 1.555, 0.932], [6.475, -1.588, 4.526], [8.436, -1.589, 4.518], [9.088, 0.001, 3.616], [5.833, 0.0, 3.592], [6.462, 3.19, 1.804], [8.431, 3.184, 1.802], [9.077, 4.783, 0.91], [5.784, 4.812, 0.931], [6.465, 1.589, 4.532], [8.426, 1.589, 4.52], [9.089, 3.18, 3.625], [5.821, 3.183, 3.632]]}}, "second_layer": {"material": "GaN", "cell": "four atoms", "unstrained_a_by_Vegards_law_A": 3.182, "mean_strain_in_plane_percent": 0.0, "strain_along_growth_axis_percent": -0.0, "mean_tensile_stress_in_plane_GPa": 0.0, "mean_bond_lengths_A": {"Ga–N": 1.947}, "band_gap_eV": {"HSE06": 3.224, "HSE06 with spin–orbit coupling": 3.222}, "HSE06_valleys_above_conduction_edge_eV": {"Γ": [-0.0], "U": [2.18, 2.18, 2.18], "K": [3.11], "M": [3.15, 3.15, 3.15]}, "r2SCAN_splitting_of_top_two_valence_bands_eV": 0.004, "structure_before_relaxing": {"cell_A": [[5.181, 0.0, 0.0], [0.0, 3.182, 0.0], [0.0, -1.591, 2.756]], "symbols": ["Ga", "N", "Ga", "N"], "positions_A": [[1.295, 0.0, 1.837], [3.238, 0.0, 1.837], [3.886, 1.591, 0.919], [0.648, 1.591, 0.919]]}, "structure_after_relaxing": {"cell_A": [[5.181, 0.0, 0.0], [0.0, 3.182, 0.0], [0.0, -1.591, 2.756]], "symbols": ["Ga", "N", "Ga", "N"], "positions_A": [[1.291, 0.0, 1.837], [3.243, 0.0, 1.837], [3.881, 1.591, 0.919], [0.652, 1.591, 0.919]]}}, "superlattice_before_relaxing": {"cell_A": [[10.362, 0.0, 0.0], [0.0, 6.364, 0.0], [0.0, 0.0, 21.889]], "symbols": ["Al", "N", "Ga", "N", "Al", "N", "Ga", "N", "Ga", "N", "Al", "N", "Al", "N", "Ga", "N", "Al", "N", "Ga", "N", "Ga", "N", "Ga", "N", "Ga", "N", "Ga", "N", "Ga", "N", "Ga", "N", "Al", "N", "Ga", "N", "Al", "N", "Ga", "N", "Ga", "N", "Al", "N", "Al", "N", "Ga", "N", "Al", "N", "Ga", "N", "Ga", "N", "Ga", "N", "Ga", "N", "Ga", "N", "Ga", "N", "Ga", "N", "Ga", "N", "Ga", "N", "Ga", "N", "Ga", "N", "Ga", "N", "Ga", "N", "Ga", "N", "Ga", "N", "Ga", "N", "Ga", "N", "Ga", "N", "Ga", "N", "Ga", "N", "Ga", "N", "Ga", "N", "Ga", "N", "Ga", "N", "Ga", "N", "Ga", "N", "Ga", "N", "Ga", "N", "Ga", "N", "Ga", "N", "Ga", "N", "Ga", "N", "Ga", "N", "Ga", "N", "Ga", "N", "Ga", "N", "Ga", "N", "Ga", "N", "Ga", "N"], "positions_A": [[1.3, 6.361, 1.809], [3.203, 6.328, 1.783], [3.875, 1.582, 0.907], [0.686, 1.553, 0.897], [1.288, 4.774, 4.527], [3.187, 4.775, 4.523], [3.864, 6.364, 3.622], [0.709, 0.002, 3.626], [1.303, 3.185, 1.804], [3.266, 3.216, 1.78], [3.87, 4.782, 0.904], [0.681, 4.812, 0.893], [1.299, 1.589, 4.53], [3.208, 1.588, 4.562], [3.865, 3.181, 3.63], [0.697, 3.179, 3.667], [6.457, 6.358, 1.809], [8.367, 6.361, 1.806], [9.075, 1.581, 0.913], [5.842, 1.555, 0.932], [6.475, 4.776, 4.526], [8.436, 4.775, 4.518], [9.088, 0.001, 3.616], [5.833, 0.0, 3.592], [6.462, 3.19, 1.804], [8.431, 3.184, 1.802], [9.077, 4.783, 0.91], [5.784, 4.812, 0.931], [6.465, 1.589, 4.532], [8.426, 1.589, 4.52], [9.089, 3.18, 3.625], [5.821, 3.183, 3.632], [1.3, 3.179, 7.243], [3.203, 3.146, 7.217], [3.875, 4.764, 6.34], [0.686, 4.735, 6.33], [1.288, 1.592, 9.96], [3.187, 1.593, 9.956], [3.864, 3.182, 9.055], [0.709, 3.184, 9.059], [1.303, 0.003, 7.238], [3.266, 0.034, 7.213], [3.87, 1.6, 6.338], [0.681, 1.63, 6.327], [1.299, 4.771, 9.963], [3.208, 4.77, 9.995], [3.865, 6.363, 9.064], [0.697, 6.361, 9.101], [6.457, 3.176, 7.242], [8.367, 3.179, 7.24], [9.075, 4.763, 6.346], [5.842, 4.737, 6.366], [6.475, 1.594, 9.959], [8.436, 1.593, 9.951], [9.088, 3.183, 9.049], [5.833, 3.182, 9.025], [6.462, 0.008, 7.237], [8.431, 0.002, 7.235], [9.077, 1.601, 6.343], [5.784, 1.63, 6.365], [6.465, 4.771, 9.965], [8.426, 4.771, 9.953], [9.089, 6.362, 9.059], [5.821, 0.001, 9.065], [1.291, 0.0, 12.704], [3.243, -0.0, 12.704], [3.881, 1.591, 11.785], [0.652, 1.591, 11.785], [1.291, 4.773, 15.459], [3.243, 4.773, 15.459], [3.881, 6.364, 14.541], [0.652, 0.0, 14.541], [1.291, 3.182, 18.215], [3.243, 3.182, 18.215], [3.881, 4.773, 17.297], [0.652, 4.773, 17.297], [1.291, 1.591, 20.971], [3.243, 1.591, 20.971], [3.881, 3.182, 20.052], [0.652, 3.182, 20.052], [1.291, 3.182, 12.704], [3.243, 3.182, 12.704], [3.881, 4.773, 11.785], [0.652, 4.773, 11.785], [1.291, 1.591, 15.459], [3.243, 1.591, 15.459], [3.881, 3.182, 14.541], [0.652, 3.182, 14.541], [1.291, 0.0, 18.215], [3.243, -0.0, 18.215], [3.881, 1.591, 17.297], [0.652, 1.591, 17.297], [1.291, 4.773, 20.971], [3.243, 4.773, 20.971], [3.881, 6.364, 20.052], [0.652, -0.0, 20.052], [6.472, 0.0, 12.704], [8.424, -0.0, 12.704], [9.062, 1.591, 11.785], [5.833, 1.591, 11.785], [6.472, 4.773, 15.459], [8.424, 4.773, 15.459], [9.062, 6.364, 14.541], [5.833, 0.0, 14.541], [6.472, 3.182, 18.215], [8.424, 3.182, 18.215], [9.062, 4.773, 17.297], [5.833, 4.773, 17.297], [6.472, 1.591, 20.971], [8.424, 1.591, 20.971], [9.062, 3.182, 20.052], [5.833, 3.182, 20.052], [6.472, 3.182, 12.704], [8.424, 3.182, 12.704], [9.062, 4.773, 11.785], [5.833, 4.773, 11.785], [6.472, 1.591, 15.459], [8.424, 1.591, 15.459], [9.062, 3.182, 14.541], [5.833, 3.182, 14.541], [6.472, 0.0, 18.215], [8.424, -0.0, 18.215], [9.062, 1.591, 17.297], [5.833, 1.591, 17.297], [6.472, 4.773, 20.971], [8.424, 4.773, 20.971], [9.062, 6.364, 20.052], [5.833, -0.0, 20.052]]}, "superlattice_after_relaxing": {"cell_A": [[10.362, 0.0, 0.0], [0.0, 6.364, 0.0], [0.0, 0.0, 21.889]], "symbols": ["Al", "N", "Ga", "N", "Al", "N", "Ga", "N", "Ga", "N", "Al", "N", "Al", "N", "Ga", "N", "Al", "N", "Ga", "N", "Ga", "N", "Ga", "N", "Ga", "N", "Ga", "N", "Ga", "N", "Ga", "N", "Al", "N", "Ga", "N", "Al", "N", "Ga", "N", "Ga", "N", "Al", "N", "Al", "N", "Ga", "N", "Al", "N", "Ga", "N", "Ga", "N", "Ga", "N", "Ga", "N", "Ga", "N", "Ga", "N", "Ga", "N", "Ga", "N", "Ga", "N", "Ga", "N", "Ga", "N", "Ga", "N", "Ga", "N", "Ga", "N", "Ga", "N", "Ga", "N", "Ga", "N", "Ga", "N", "Ga", "N", "Ga", "N", "Ga", "N", "Ga", "N", "Ga", "N", "Ga", "N", "Ga", "N", "Ga", "N", "Ga", "N", "Ga", "N", "Ga", "N", "Ga", "N", "Ga", "N", "Ga", "N", "Ga", "N", "Ga", "N", "Ga", "N", "Ga", "N", "Ga", "N", "Ga", "N", "Ga", "N"], "positions_A": [[1.3, 6.361, 1.831], [3.201, 6.328, 1.779], [3.881, 1.581, 0.903], [0.669, 1.55, 0.945], [1.284, 4.775, 4.534], [3.184, 4.775, 4.521], [3.862, 6.364, 3.62], [0.707, 0.002, 3.64], [1.3, 3.185, 1.821], [3.264, 3.217, 1.773], [3.879, 4.784, 0.905], [0.661, 4.814, 0.944], [1.296, 1.589, 4.536], [3.205, 1.588, 4.558], [3.861, 3.182, 3.629], [0.694, 3.179, 3.681], [6.455, 6.359, 1.807], [8.36, 6.362, 1.803], [9.063, 1.58, 0.903], [5.845, 1.551, 0.924], [6.472, 4.776, 4.523], [8.433, 4.776, 4.519], [9.085, 0.001, 3.613], [5.829, -0.0, 3.589], [6.46, 3.188, 1.797], [8.425, 3.184, 1.798], [9.064, 4.783, 0.902], [5.789, 4.815, 0.927], [6.462, 1.589, 4.528], [8.424, 1.588, 4.52], [9.085, 3.18, 3.624], [5.818, 3.183, 3.627], [1.298, 3.178, 7.238], [3.201, 3.143, 7.21], [3.874, 4.765, 6.34], [0.683, 4.736, 6.334], [1.286, 1.598, 9.953], [3.186, 1.594, 9.967], [3.863, 3.177, 9.047], [0.704, 3.181, 9.047], [1.3, 0.003, 7.24], [3.265, 0.037, 7.212], [3.868, 1.599, 6.332], [0.677, 1.628, 6.329], [1.286, 4.765, 9.949], [3.187, 4.769, 9.955], [3.863, 6.368, 9.064], [0.693, 6.364, 9.103], [6.453, 3.175, 7.237], [8.362, 3.178, 7.241], [9.071, 4.764, 6.349], [5.84, 4.737, 6.364], [6.472, 1.598, 9.961], [8.43, 1.595, 9.966], [9.084, 3.181, 9.051], [5.829, 3.181, 9.017], [6.459, 0.007, 7.24], [8.428, 0.002, 7.243], [9.074, 1.599, 6.345], [5.782, 1.628, 6.362], [6.473, 4.765, 9.958], [8.43, 4.768, 9.964], [9.085, 6.365, 9.071], [5.82, 0.0, 9.072], [1.292, -0.0, 12.682], [3.245, -0.001, 12.707], [3.875, 1.592, 11.789], [0.669, 1.594, 11.739], [1.294, 4.773, 15.453], [3.245, 4.773, 15.461], [3.883, 6.364, 14.542], [0.656, 0.0, 14.526], [1.294, 3.183, 18.222], [3.245, 3.185, 18.221], [3.883, 4.773, 17.297], [0.656, 4.771, 17.293], [1.292, 1.586, 20.979], [3.244, 1.59, 20.959], [3.882, 3.188, 20.059], [0.658, 3.186, 20.066], [1.292, 3.182, 12.687], [3.244, 3.183, 12.71], [3.874, 4.771, 11.783], [0.67, 4.769, 11.737], [1.294, 1.591, 15.454], [3.246, 1.591, 15.463], [3.884, 3.182, 14.543], [0.656, 3.182, 14.529], [1.293, -0.001, 18.214], [3.244, -0.003, 18.217], [3.882, 1.592, 17.302], [0.657, 1.593, 17.295], [1.303, 4.779, 20.986], [3.264, 4.775, 21.01], [3.882, 6.359, 20.052], [0.656, -0.003, 20.052], [6.473, -0.001, 12.703], [8.43, -0.001, 12.706], [9.074, 1.593, 11.796], [5.83, 1.594, 11.792], [6.475, 4.773, 15.461], [8.427, 4.773, 15.459], [9.066, 6.364, 14.542], [5.837, 0.0, 14.542], [6.475, 3.183, 18.22], [8.428, 3.183, 18.213], [9.066, 4.773, 17.295], [5.836, 4.772, 17.298], [6.474, 1.586, 20.968], [8.43, 1.59, 20.957], [9.065, 3.185, 20.049], [5.836, 3.183, 20.06], [6.473, 3.182, 12.709], [8.429, 3.182, 12.709], [9.075, 4.771, 11.795], [5.83, 4.769, 11.79], [6.474, 1.591, 15.462], [8.427, 1.591, 15.46], [9.066, 3.182, 14.544], [5.836, 3.182, 14.545], [6.474, -0.0, 18.212], [8.427, -0.0, 18.209], [9.066, 1.592, 17.296], [5.835, 1.593, 17.299], [6.464, 4.779, 20.977], [8.42, 4.775, 20.961], [9.065, 6.362, 20.043], [5.835, 0.0, 20.045]]}, "run_times": ["r²SCAN+rVV10 relaxation of a strained layer in VASP, 2 runs (4 to 32 atoms): 87 to 1,010 s each on 16 vCPUs (AMD EPYC, Intel Xeon).", "r²SCAN and HSE06 levels of a strained layer in VASP, 2 runs (4 to 32 atoms): 257 to 1,792 s each on 16 vCPUs (AMD EPYC, Intel Xeon).", "r²SCAN levels of a strained layer, without and with spin–orbit coupling, in VASP, 2 runs (4 to 32 atoms): 47 to 1,080 s each on 16 vCPUs (AMD EPYC).", "r²SCAN relaxation of the superlattice in VASP (128 atoms): 3,333 s on 60 vCPUs (AMD EPYC)."]}